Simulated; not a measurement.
{"title": "Infrared bands before and after a step. First ligand exchange, on hydroxylated bixbyite Y₂O₃(111), with 3.1 bridging OH per nm²: MoO₂Cl₂ binds at O–H and loses Cl as HCl", "sort": "first ligand exchange", "process": "Steps of this sort occur in a precursor's half-cycle of atomic layer deposition. These molecules and this surface are one of many combinations that were calculated for comparison, and need not be a working process.", "equation": "O–H* + MoO₂Cl₂ → O–MoO₂Cl* + HCl", "notation": "A star marks what is bound to the surface.", "surface": "hydroxylated bixbyite Y₂O₃(111), with 3.1 bridging OH per nm²", "molecules": ["MoO₂Cl₂, dichlorodioxomolybdenum", "HCl, hydrogen chloride"], "series": [{"series": "on several surfaces: MoO₂Cl₂ binds at X–H and loses Cl as HCl", "what_changes": "the surface", "here": "hydroxylated bixbyite Y₂O₃(111), with 3.1 bridging OH per nm²"}], "method": {"structures": "The slab was cut from the bulk crystal, with 3 trilayers, of which the lowest is held. Water was split on it, at places that were sought with the learned potential PET-MAD and ranked in r²SCAN+rVV10. Its back has the same ending, which is held too. The cell has r²SCAN+rVV10's own lattice constants. A learned potential (or in a few steps a rule) proposed the step's product, and r²SCAN+rVV10 in our DFT code relaxed it and the surface before the step. Lower forms may exist. The periodic cell is 14.97 by 14.97 Å at 120°, with about 10 Å of vacuum along z. For this record each method relaxed all but the 49 held atoms again, in that same cell, by our quasi-Newton optimiser on VASP's forces, to 0.015 eV/Å unless a doubt says otherwise.", "dft": "Plane-wave PAW DFT in VASP 6.6.1, with a cutoff of 520 eV, the Γ point alone, Gaussian smearing of 0.01 eV, a dipole correction, and no spin unless a note says so. A value is r²SCAN+rVV10's unless it names another method.", "vibrations": "Each method's force constants are from central differences of its forces, at ±0.03 Å, or ±0.015 Å for an H on C, N, O, F or another H. Only the atoms whose positions are listed move: the added and the reacting groups, some other groups whose bond to H the step stretches, shortens or turns, and some of the atoms that hold them. The others are held in place, and atoms that a translation of the slab relates share their constants.", "bands": "A band gathers nearby modes with one assignment, and gives their summed intensity and their mean wavenumber, weighted by the intensities of r²SCAN+rVV10's modes. Another method's modes, and those with every moving H replaced by D, are matched by overlap, and left out where that is poor. Modes under 300 cm⁻¹ aren't given, nor the slab's own, nor most that are dark because like groups move out of phase. A band's coupling is the kinetic energy that the held neighbours would have as free masses, as a share of its own. It's stated from 4%, where the band is less sure, and the band is left out from 8%, or from 30% for a ligand's own motion. Some that are given still lie among the slab's own phonons, and would mix with them.", "assignments": "Our code makes the assignments, by each bond's share of the potential energy and the bends' kinetic energies. Shares are rough for bends, and for bonds in a ring or a bridge, so a name with a share under half is unsure too. “On” lists a group's bonded neighbours, and a dash says nothing of a bond's order. Symmetric and antisymmetric compare a bridge's bonds to like atoms, and otherwise the like bonds of the atom that is named first. A skeletal bend changes the directions of the named atom's bonds to heavy atoms. Its share is scaled down above 1100 cm⁻¹, where such motion is mostly recoil. A force constant is the Cartesian one between the bond's two atoms, along the bond, and not a valence one.", "intensities": "An intensity is the usual double-harmonic one, per mole of cells, for only the named directions of the field. The normal one is from the slope of the whole cell's dipole, so it includes the slab's screening, and is that for a field in the vacuum. That slope is found from the forces in fields of ±0.1 V/Å in PBEsol, and otherwise from the displacements. The in-plane one sums both directions, from PBEsol's Born charges by perturbation theory, with no dipole correction. These are rough on so few k-points, and what their sum misses zero by is taken off the slab's own heavy atoms. ", "anharmonicity": "“With anharmonicity” is an estimate for stretches of H, which takes each bond as a Morse oscillator whose exponent is from DFT's forces at ±0.06 Å, with one exponent for all of a carbon's H. It's rough for hydrogen-bonded groups."}, "known_errors": ["Against 27 measured bands of groups on oxides and nitrides, mostly as powders or films, r²SCAN+rVV10's wavenumbers (with anharmonicity for stretches of H, and otherwise harmonic) are a median 1.5% off, or 27 cm⁻¹, with 11 too high. 25 are within 6%, and the worst is 9% off. Of 24 differences of 20 cm⁻¹ or more between like bands, 19 have the right sign, and their median error is 60%. 2 more measured bands couldn't be matched with a calculated one. 1 hadn't finished, and couldn't turn the verdict. That missed our marks, which were a median of 2.5%, nine in ten within 6%, four signs in five, and differences to 50%.", "Intensities weren't checked on surfaces. In 21 measured bands of 8 small gases, r²SCAN+rVV10's are a median 18% off, and lie between 0.7 and 1.6 times the measured ones, which are themselves unsure by 10 to 20%.", "On 10 structures, letting one more shell of atoms move moved the bands above 1200 cm⁻¹ by a median of under 0.1% (at most 0.9%), and moved or split the lower ones by a median 0.7% (at most 7.4%). The former's intensities of over 10 km/mol changed by a median of under 1% (at most 87%).", "On 10 structures, a cutoff of 800 eV with finer grids (or on a metal a finer k-mesh and semicore shells) moved the bands above 1200 cm⁻¹ by a median 0.4% (at most 0.9%), and moved or split the lower ones by a median 0.2% (at most 2.1%). The former's intensities of over 10 km/mol changed by a median 3% (at most 25%).", "Wavenumbers are unscaled, and are for this one structure at rest, with its periodic images moving in phase. Overtones, Fermi resonances, line widths, temperature, other conformers and sites, and coupling to groups that are held are all left out."], "before_the_step": {"moving_atoms": "H₂O₂", "modes_given": "6 of 12", "bands": [{"assignment": "O–H stretch of OH on three Y", "at": "O129 O132", "modes": 2, "harmonic_per_cm": {"r²SCAN+rVV10": 3810, "rev-vdW-DF2": 3687, "PBEsol": 3719}, "range_per_cm": [3807, 3811], "with_anharmonicity_per_cm": 3623, "harmonic_with_D_per_cm": 2773, "in_plane_intensity_km_per_mol": {"PBEsol": 0.1}, "bond_Å": {"r²SCAN+rVV10": 0.961, "rev-vdW-DF2": 0.972, "PBEsol": 0.971}, "force_constant_eV_per_Å2": 50.1}, {"assignment": "bend of OH on three Y", "at": "O129 O132", "modes": 2, "harmonic_per_cm": {"r²SCAN+rVV10": 559, "rev-vdW-DF2": 561, "PBEsol": 559}, "range_per_cm": [555, 580], "harmonic_with_D_per_cm": 413}, {"assignment": "bend of OH on three Y", "at": "O129 O132", "modes": 2, "harmonic_per_cm": {"r²SCAN+rVV10": 512, "rev-vdW-DF2": 510, "PBEsol": 501}, "range_per_cm": [494, 518], "harmonic_with_D_per_cm": 377}], "strongest_left_out_for_their_coupling": ["symmetric Y–O stretch of OH on three Y", "Y–O stretch of OH on three Y"], "agreement": "rev-vdW-DF2's wavenumbers lie a mean 1.1% below r²SCAN+rVV10's, and it agrees on the order of 1 of 1 pair of bands 20 to 200 cm⁻¹ apart. PBEsol's wavenumbers lie a mean 1.5% below r²SCAN+rVV10's, and it agrees on the order of 1 of 1 pair of bands 20 to 200 cm⁻¹ apart.", "positions_Å": "O129 -5.70 11.98 14.32; O132 -3.90 8.72 14.46; H135 -5.57 12.18 15.25; H138 -3.75 8.74 15.41"}, "after_the_step": {"moving_atoms": "MoY₃HO₄Cl", "modes_given": "10 of 30", "bands": [{"assignment": "O–H stretch of OH on three Y", "at": "O129", "modes": 1, "harmonic_per_cm": {"r²SCAN+rVV10": 3819, "rev-vdW-DF2": 3694, "PBEsol": 3712}, "with_anharmonicity_per_cm": 3631, "harmonic_with_D_per_cm": 2780, "bond_Å": {"r²SCAN+rVV10": 0.961, "rev-vdW-DF2": 0.971, "PBEsol": 0.971}, "force_constant_eV_per_Å2": 50.2}, {"assignment": "symmetric Mo–O stretch of O on Mo and Y", "at": "O132 O140 O141", "modes": 1, "harmonic_per_cm": {"r²SCAN+rVV10": 972, "rev-vdW-DF2": 938, "PBEsol": 954}, "harmonic_with_D_per_cm": 972, "bond_Å": {"r²SCAN+rVV10": 1.727, "rev-vdW-DF2": 1.738, "PBEsol": 1.73}, "force_constant_eV_per_Å2": 41.6}, {"assignment": "antisymmetric Mo–O stretch of O on Mo and Y", "at": "O132 O140 O141", "modes": 2, "harmonic_per_cm": {"r²SCAN+rVV10": 910, "rev-vdW-DF2": 884, "PBEsol": 898}, "range_per_cm": [904, 918], "by_field_per_cm": {"normal": 917, "in_plane": 910}, "harmonic_with_D_per_cm": 910, "bond_Å": {"r²SCAN+rVV10": 1.732, "rev-vdW-DF2": 1.743, "PBEsol": 1.734}, "force_constant_eV_per_Å2": 40.8}, {"assignment": "bend of OH on three Y", "at": "O129", "modes": 1, "harmonic_per_cm": {"r²SCAN+rVV10": 613, "rev-vdW-DF2": 607, "PBEsol": 618}, "harmonic_with_D_per_cm": 449, "normal_intensity_km_per_mol": {"r²SCAN+rVV10": 1.7, "rev-vdW-DF2": 1.6, "PBEsol": 1.5}}, {"assignment": "bend of OH on three Y", "at": "O129", "modes": 1, "harmonic_per_cm": {"r²SCAN+rVV10": 489, "rev-vdW-DF2": 481, "PBEsol": 470}, "harmonic_with_D_per_cm": 392, "normal_intensity_km_per_mol": {"r²SCAN+rVV10": 1.1, "rev-vdW-DF2": 1.2, "PBEsol": 0.2}}, {"assignment": "Mo–Cl stretch of Cl on Mo", "at": "Cl143", "share_percent": 72, "mixed_with": "skeletal bend at Mo on Cl and three O (16%)", "modes": 1, "harmonic_per_cm": {"r²SCAN+rVV10": 450, "rev-vdW-DF2": 438, "PBEsol": 445}, "harmonic_with_D_per_cm": 452, "bond_Å": {"r²SCAN+rVV10": 2.268, "rev-vdW-DF2": 2.274, "PBEsol": 2.26}, "force_constant_eV_per_Å2": 16.0}, {"assignment": "Y–O stretch of O on Mo and Y", "at": "O132 O140 O141", "share_percent": 72, "mixed_with": "Mo–Cl stretch of Cl on Mo (21%)", "modes": 1, "harmonic_per_cm": {"r²SCAN+rVV10": 345, "rev-vdW-DF2": 332, "PBEsol": 333}, "harmonic_with_D_per_cm": 345, "bond_Å": {"r²SCAN+rVV10": 2.419, "rev-vdW-DF2": 2.427, "PBEsol": 2.411}, "force_constant_eV_per_Å2": 1.1}, {"assignment": "skeletal bend at Mo on Cl and three O", "at": "Mo139", "share_percent": 47, "mixed_with": "skeletal bend at Y on six O (27%); Y–O stretch of O on Mo and Y (20%)", "modes": 2, "harmonic_per_cm": {"r²SCAN+rVV10": 331, "rev-vdW-DF2": 322, "PBEsol": 323}, "range_per_cm": [330, 336], "harmonic_with_D_per_cm": 330, "normal_intensity_km_per_mol": {"r²SCAN+rVV10": 1.1, "rev-vdW-DF2": 1.2, "PBEsol": 1.1}}], "strongest_left_out_for_their_coupling": ["Y–O stretch of OH on three Y"], "agreement": "rev-vdW-DF2's wavenumbers lie a mean 2.7% below r²SCAN+rVV10's, and it agrees on the order of 8 of 8 pairs of bands 20 to 200 cm⁻¹ apart. PBEsol's wavenumbers lie a mean 2.0% below r²SCAN+rVV10's, and it agrees on the order of 8 of 8 pairs of bands 20 to 200 cm⁻¹ apart.", "positions_Å": "Y102 -1.86 10.06 12.91; Y111 -3.74 6.38 13.16; Y116 -5.91 9.81 13.29; O129 -5.74 12.07 14.26; O132 -4.93 9.64 15.48; H135 -5.58 11.99 15.21; Mo139 -3.52 8.80 16.03; O140 -2.14 9.51 15.26; O141 -3.65 7.18 15.44; Cl143 -3.33 8.84 18.29"}, "difference_spectrum": {"about": "r²SCAN+rVV10's harmonic spectrum of the moving groups alone, after the step less before, for a field along the normal, with Gaussian lines 20 cm⁻¹ wide at half height. These are its largest peaks above 1040 cm⁻¹ that come from the bands given, each as the km/mol of one line of the same height. A band that only shifts makes a loss beside a gain, though one of the two can be too low or too weak to be listed. Gases aren't included. Nor are any groups that were held, whose intensities can change by as much or more, as an adsorbate screens or turns them.", "peaks": [{"per_cm": 3823, "mostly": "O–H stretch of OH on three Y"}, {"per_cm": 3805, "mostly": "O–H stretch of OH on three Y"}], "held_groups": "By PBEsol's forces in fields of ±0.1 V/Å, and with each bond as a local mode, the held bonds' stretches' summed normal intensity goes from 44 to 45 km/mol for 4 O–H."}, "run_times": ["r²SCAN+rVV10 relaxation in VASP, after a rough warm-up in PBEsol, 2 runs (138 to 141 atoms): 1,897 to 3,995 s each on 32 vCPUs (AMD EPYC).", "r²SCAN+rVV10 force constants and dipole derivatives by finite differences in VASP, after a rough warm-up in PBEsol, 7 runs (138 to 141 atoms): 6,272 to 14,244 s each on 32 vCPUs (AMD EPYC, Intel Xeon).", "rev-vdW-DF2 relaxation in VASP, after a rough warm-up in PBEsol, 2 runs (138 to 141 atoms): 1,598 to 1,991 s each on 32 vCPUs (AMD EPYC, Intel Xeon).", "rev-vdW-DF2 force constants and dipole derivatives by finite differences in VASP, after a rough warm-up in PBEsol, 5 runs (138 to 141 atoms): 3,077 to 9,597 s each on 32 vCPUs (AMD EPYC).", "PBEsol relaxation in VASP, after a rough warm-up in PBEsol, 2 runs (138 to 141 atoms): 1,515 to 3,071 s each on 32 vCPUs (AMD EPYC).", "PBEsol force constants and dipole derivatives by finite differences in VASP, after a rough warm-up in PBEsol, 5 runs (138 to 141 atoms): 1,996 to 5,541 s each on 32 vCPUs (AMD EPYC, Intel Xeon).", "PBEsol Born charges by perturbation theory in VASP, after a rough warm-up in PBEsol, 2 runs (138 to 141 atoms): 7,104 to 7,526 s each on 32 vCPUs (AMD EPYC, Intel Xeon).", "PBEsol forces in two fields along the normal in VASP, after a rough warm-up in PBEsol, 2 runs (138 to 141 atoms): 879 to 1,086 s each on 32 vCPUs (AMD EPYC)."]}